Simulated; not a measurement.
{"material": "amorphous SiO₂/largely crystalline HfO₂ with an oxide layer of 50% Ba and 50% Bi", "family": "dipole layers between amorphous silica and largely crystalline hafnia", "design": {"dopant": "Ba", "codopant": "Bi", "share": 50}, "added_cations_1e14_per_cm2": {"Ba": 3.63, "Bi": 3.63}, "method": "Learned potentials made this structure. NEP89 quenched the two films, and PET-MAD relaxed them, and then, with every mass set to 25 u, melted the middle of the stack at 5000 K, held it at 3200 K for 4.5 ps, cooled it to 1400 K in 9 ps and then to 100 K, and relaxed it. r²SCAN at 500 eV (PAW, Γ point, dipole correction) then relaxed it for up to 12 steps, towards 0.12 eV/Å. Atoms tagged 0 stayed where the potentials put them, and those tagged 2 moved as one body. The undoped stacks' and crystalline oxides' values were calculated beforehand in the DFT code, with the same PAW files. A threshold shift is the vacuum step of a blank, which is the same stack with a layer of HfO₂, less this stack's.", "check_against_measurements": "This method missed its check: for six elements, differences between mean shifts were 0.32 V off, where 0.25 was allowed and predicting no change gives 0.44. That supports a large change's direction, and not its size. The other quantities are unchecked. No measured shift was compared for Ba. No measured shift was compared for Bi.", "limits": "There is no silicon channel, gate metal or fixed charge, and the layer was put at the interface by hand. The potentials have no explicit long-range electrostatics. PET-MAD's energies favour large dipoles more than r²SCAN's do, so it probably exaggerates differences between layers. The slab's free faces can set its gap. The melt's height is fixed by an assumed volume for each oxide, which the added thickness mostly repeats.", "note": "This is one small glass. Its step scatters from glass to glass by 0.6 to 1.2 V, depending on the layer, so only the mean of many is a prediction. A state's shares are as the DFT code divides it among the atoms, and another division would give other shares.", "zero_of_the_shifts": "The blank only adds HfO₂ to HfO₂, which should shift nothing, yet its vacuum step lies 0.26 ± 0.05 V from that of the stack with no layer, for an unknown cause. So the zero of these shifts is unsure by about that much, and those from the blank were mostly more negative than the measured ones.", "threshold_shift_of_all_cells_V": {"mean": -1.156, "standard_error": 0.077, "cells": 127, "mean_from_the_stack_with_no_layer": -0.893}, "r2SCAN": {"vacuum_step_hafnia_less_silica_eV": 0.675, "slab_gap_eV": 3.025, "highest_filled_state_shares": {"Si": 0.0, "O": 0.94, "Hf": 0.04, "Ba": 0.0, "Bi": 0.01}, "lowest_empty_state_shares": {"Si": 0.27, "O": 0.64, "Hf": 0.01, "Ba": 0.02, "Bi": 0.06}, "threshold_shift_V": -2.47, "largest_force_left_eV_per_angstrom": 0.107, "dopants": {"Ba": {"effective_coordination_number": 4.72, "oxygen_bond_angstrom": 2.672, "share_of_its_oxygens_on_Si": 0.26, "share_of_its_oxygens_on_Hf": 0.68}, "Bi": {"effective_coordination_number": 3.38, "oxygen_bond_angstrom": 2.156, "share_of_its_oxygens_on_Si": 0.0, "share_of_its_oxygens_on_Hf": 0.92}}, "Si_O_Si_bridges": 47, "oxygens_on_one_Si": 2, "O_O_bonds": 0}, "structure_from_the_learned_potentials": {"cell_angstrom": [10.5, 10.5, 30.0], "elements": "Si O O Si O O Si O O O O O O O O O O O Si Si O Si O O O O Si Si O O Si O O Si Si O Si O Si Si O O O O Si Si O O O O O O O Si Si O O O Si Si Si O O Si O O O Si O O O Si O O O O Hf O O O O Hf O O O O Hf O O O O O O Hf O Hf O O Hf O O O O Hf Hf Hf Hf Hf O Hf Hf Hf Hf O Hf Hf Hf O Hf O O O O Hf O Hf O O O O O O O O O O Hf O O Hf O Hf O O Ba O O O Bi Bi O Ba Bi Ba O Ba O O O O Bi O", "tags": "001001101000110110010000100110111011001001111000011011011100100101110101111211211112112222121222212212221121211121221122111221112212122211222112111111111111111111", "positions_angstrom": [[9.808, 4.388, 6.198], [6.827, 3.411, 7.992], [10.202, 7.015, 11.972], [0.954, 9.727, 6.645], [6.502, 7.398, 5.649], [4.812, 6.755, 10.15], [3.035, 4.539, 9.41], [2.878, 5.903, 8.554], [8.723, 7.78, 9.938], [0.759, 0.532, 5.66], [5.803, 4.938, 6.201], [9.678, 7.114, 7.653], [5.551, 5.576, 12.381], [4.439, 1.414, 12.193], [9.866, 4.404, 7.813], [3.166, 8.459, 9.344], [9.571, 1.562, 12.237], [4.779, 7.23, 7.486], [6.358, 0.833, 6.633], [8.699, 0.429, 11.394], [8.28, 4.0, 5.804], [10.03, 7.358, 6.09], [0.396, 3.266, 5.705], [7.738, 0.859, 7.532], [6.468, 4.528, 10.193], [0.888, 8.255, 5.964], [6.811, 3.658, 6.395], [9.928, 8.301, 10.925], [2.646, 10.032, 11.641], [4.859, 0.7, 7.349], [0.05, 4.078, 9.211], [3.431, 7.112, 12.542], [6.537, 3.106, 12.387], [3.263, 0.778, 7.784], [5.822, 3.403, 9.224], [3.325, 4.856, 10.985], [3.914, 7.117, 8.83], [10.159, 9.804, 7.667], [5.923, 1.74, 11.642], [6.037, 6.415, 6.845], [4.265, 3.652, 8.811], [10.497, 4.132, 12.406], [5.871, 2.006, 10.048], [1.638, 3.815, 9.146], [4.191, 6.161, 11.565], [0.844, 1.93, 6.51], [7.196, 6.24, 8.003], [6.655, 10.052, 5.652], [10.175, 5.834, 5.523], [1.718, 2.07, 11.823], [10.093, 5.361, 10.107], [2.39, 1.992, 7.073], [0.788, 8.945, 10.255], [2.832, 0.976, 12.452], [7.415, 8.677, 6.047], [9.256, 9.468, 11.865], [10.119, 2.842, 10.177], [2.847, 0.554, 9.382], [9.21, 0.554, 8.179], [8.287, 7.394, 8.421], [0.205, 2.629, 11.68], [6.299, 2.237, 5.789], [8.869, 8.301, 5.402], [2.339, 9.617, 10.094], [10.222, 1.77, 7.71], [8.188, 5.208, 12.125], [7.126, 0.632, 11.857], [6.704, 4.628, 11.765], [7.6, 8.695, 7.689], [8.938, 0.466, 9.788], [2.43, 9.941, 7.313], [9.766, 5.444, 11.681], [6.22, 2.752, 20.166], [6.621, 9.038, 17.265], [6.146, 5.733, 20.975], [6.266, 9.079, 24.587], [4.171, 9.076, 17.601], [2.758, 2.723, 20.646], [2.768, 9.082, 24.588], [9.538, 2.799, 21.032], [0.789, 3.693, 19.396], [1.328, 9.648, 19.726], [8.11, 0.346, 18.953], [4.513, 6.676, 22.584], [2.14, 3.972, 17.126], [10.151, 2.578, 16.408], [4.511, 2.679, 24.16], [9.765, 6.64, 24.545], [1.015, 9.401, 22.775], [2.765, 3.827, 24.598], [0.589, 0.956, 18.717], [6.262, 1.386, 24.531], [3.764, 5.069, 15.189], [2.765, 0.016, 23.055], [1.007, 1.431, 22.575], [6.267, 0.017, 23.058], [4.511, 1.426, 22.575], [0.109, 8.079, 19.489], [9.766, 0.021, 23.061], [9.766, 9.084, 24.593], [9.818, 5.67, 20.916], [4.516, 9.399, 22.769], [8.015, 1.43, 22.579], [4.517, 7.933, 24.165], [0.757, 1.98, 20.593], [7.982, 1.786, 20.437], [1.012, 2.679, 24.165], [2.814, 4.082, 19.106], [6.26, 3.827, 24.588], [1.102, 6.595, 20.366], [7.98, 6.326, 20.434], [9.317, 0.999, 17.412], [8.018, 7.933, 24.166], [5.089, 8.066, 19.225], [6.263, 5.267, 23.064], [2.764, 5.268, 23.071], [4.345, 6.681, 20.424], [0.936, 6.682, 15.675], [1.016, 7.935, 24.17], [9.763, 1.388, 24.536], [8.515, 2.796, 18.547], [2.588, 7.986, 20.489], [4.524, 10.306, 16.025], [9.765, 5.27, 23.072], [8.018, 6.679, 22.583], [2.444, 5.881, 16.557], [9.727, 9.948, 16.352], [6.329, 0.254, 20.956], [8.016, 4.153, 22.778], [8.019, 9.402, 22.773], [2.773, 5.384, 20.916], [2.765, 6.64, 24.541], [7.828, 5.456, 18.653], [2.761, 1.385, 24.526], [1.014, 4.154, 22.783], [6.268, 6.637, 24.536], [6.623, 9.536, 19.327], [10.174, 0.148, 20.93], [4.51, 4.15, 22.773], [8.013, 2.681, 24.165], [9.762, 3.83, 24.597], [4.422, 1.51, 20.262], [2.304, 9.505, 17.946], [1.011, 6.682, 22.587], [8.317, 3.266, 14.703], [6.751, 4.955, 15.797], [1.815, 6.06, 18.541], [4.497, 5.314, 18.873], [6.56, 10.149, 15.512], [5.363, 6.281, 15.01], [7.513, 1.357, 16.197], [1.95, 8.47, 14.037], [9.981, 4.194, 17.88], [9.429, 7.703, 17.203], [7.879, 8.14, 19.874], [2.41, 1.533, 16.456], [2.673, 0.229, 20.846], [4.848, 0.106, 18.853], [2.486, 0.671, 13.951], [4.092, 2.61, 18.523], [6.225, 3.971, 18.223], [3.887, 7.407, 16.453]]}, "structure_after_r2SCAN": {"cell_angstrom": [10.5, 10.5, 30.0], "elements": "Si O O Si O O Si O O O O O O O O O O O Si Si O Si O O O O Si Si O O Si O O Si Si O Si O Si Si O O O O Si Si O O O O O O O Si Si O O O Si Si Si O O Si O O O Si O O O Si O O O O Hf O O O O Hf O O O O Hf O O O O O O Hf O Hf O O Hf O O O O Hf Hf Hf Hf Hf O Hf Hf Hf Hf O Hf Hf Hf O Hf O O O O Hf O Hf O O O O O O O O O O Hf O O Hf O Hf O O Ba O O O Bi Bi O Ba Bi Ba O Ba O O O O Bi O", "tags": "001001101000110110010000100110111011001001111000011011011100100101110101111211211112112222121222212212221121211121221122111221112212122211222112111111111111111111", "positions_angstrom": [[9.808, 4.388, 6.198], [6.827, 3.411, 7.992], [10.216, 6.988, 11.962], [0.954, 9.727, 6.645], [6.502, 7.398, 5.649], [4.82, 6.74, 10.127], [3.04, 4.542, 9.416], [2.878, 5.903, 8.554], [8.738, 7.769, 9.928], [0.759, 0.532, 5.66], [5.803, 4.938, 6.201], [9.678, 7.114, 7.653], [5.585, 5.569, 12.342], [4.472, 1.401, 12.155], [9.866, 4.404, 7.813], [3.168, 8.462, 9.32], [9.608, 1.532, 12.208], [4.779, 7.23, 7.486], [6.358, 0.833, 6.633], [8.717, 0.405, 11.386], [8.28, 4.0, 5.804], [10.03, 7.358, 6.09], [0.396, 3.266, 5.705], [7.738, 0.859, 7.532], [6.489, 4.514, 10.184], [0.888, 8.255, 5.964], [6.811, 3.658, 6.395], [9.946, 8.275, 10.935], [2.679, 10.017, 11.63], [4.859, 0.7, 7.349], [0.067, 4.068, 9.209], [3.456, 7.153, 12.491], [6.583, 3.081, 12.359], [3.263, 0.778, 7.784], [5.824, 3.398, 9.233], [3.335, 4.857, 10.981], [3.914, 7.117, 8.83], [10.159, 9.804, 7.667], [5.956, 1.725, 11.629], [6.037, 6.415, 6.845], [4.265, 3.652, 8.811], [10.537, 4.104, 12.382], [5.889, 1.992, 10.028], [1.652, 3.808, 9.117], [4.214, 6.16, 11.568], [0.844, 1.93, 6.51], [7.196, 6.24, 8.003], [6.655, 10.052, 5.652], [10.175, 5.834, 5.523], [1.748, 2.035, 11.822], [10.125, 5.346, 10.102], [2.39, 1.992, 7.073], [0.794, 8.934, 10.246], [2.884, 0.949, 12.444], [7.415, 8.677, 6.047], [9.249, 9.441, 11.846], [10.154, 2.82, 10.161], [2.853, 0.546, 9.371], [9.21, 0.554, 8.179], [8.287, 7.394, 8.421], [0.247, 2.603, 11.665], [6.299, 2.237, 5.789], [8.869, 8.301, 5.402], [2.346, 9.603, 10.105], [10.222, 1.77, 7.71], [8.219, 5.185, 12.087], [7.15, 0.608, 11.83], [6.732, 4.606, 11.761], [7.6, 8.695, 7.689], [8.945, 0.46, 9.776], [2.43, 9.941, 7.313], [9.793, 5.42, 11.68], [6.781, 2.479, 20.045], [7.117, 8.712, 17.12], [6.693, 5.448, 20.833], [6.819, 8.792, 24.448], [4.681, 8.821, 17.501], [3.326, 2.465, 20.534], [3.321, 8.794, 24.45], [10.095, 2.493, 20.881], [1.352, 3.382, 19.244], [1.842, 9.357, 19.593], [8.655, 0.026, 18.798], [5.066, 6.389, 22.446], [2.662, 3.709, 16.991], [10.617, 2.296, 16.231], [5.064, 2.391, 24.022], [10.318, 6.353, 24.407], [1.568, 9.114, 22.637], [3.318, 3.54, 24.459], [1.092, 0.673, 18.544], [6.815, 1.098, 24.393], [4.166, 4.919, 14.948], [3.318, -0.271, 22.916], [1.56, 1.143, 22.437], [6.82, -0.271, 22.92], [5.064, 1.138, 22.436], [0.643, 7.781, 19.326], [10.319, -0.267, 22.923], [10.319, 8.796, 24.454], [10.364, 5.38, 20.763], [5.069, 9.112, 22.631], [8.568, 1.142, 22.44], [5.07, 7.645, 24.026], [1.322, 1.693, 20.461], [8.55, 1.474, 20.302], [1.565, 2.391, 24.027], [3.366, 3.818, 18.989], [6.813, 3.54, 24.45], [1.639, 6.32, 20.239], [8.523, 6.035, 20.317], [9.85, 0.697, 17.259], [8.571, 7.645, 24.027], [5.604, 7.81, 19.11], [6.816, 4.98, 22.926], [3.316, 4.98, 22.932], [4.895, 6.409, 20.311], [1.329, 6.45, 15.625], [1.568, 7.647, 24.032], [10.316, 1.1, 24.397], [9.06, 2.477, 18.404], [3.11, 7.727, 20.344], [5.025, 9.944, 15.817], [10.318, 4.983, 22.933], [8.571, 6.391, 22.445], [2.873, 5.611, 16.409], [10.167, 9.637, 16.155], [6.87, -0.038, 20.808], [8.569, 3.865, 22.64], [8.572, 9.114, 22.634], [3.325, 5.119, 20.773], [3.318, 6.352, 24.403], [8.383, 5.148, 18.534], [3.314, 1.098, 24.388], [1.567, 3.866, 22.645], [6.821, 6.349, 24.397], [7.155, 9.254, 19.197], [10.738, -0.147, 20.769], [5.063, 3.862, 22.634], [8.566, 2.394, 24.027], [10.315, 3.542, 24.459], [4.954, 1.222, 20.147], [2.815, 9.268, 17.78], [1.564, 6.394, 22.449], [8.63, 3.027, 14.683], [7.161, 4.799, 15.608], [2.375, 5.764, 18.425], [5.064, 5.033, 18.757], [7.102, 9.836, 15.378], [5.762, 6.159, 14.936], [7.961, 1.066, 16.105], [2.254, 8.478, 14.319], [10.516, 3.879, 17.751], [9.757, 7.392, 17.155], [8.405, 7.823, 19.672], [2.96, 1.305, 16.434], [3.214, -0.038, 20.673], [5.395, -0.149, 18.686], [2.608, 0.638, 13.948], [4.636, 2.338, 18.403], [6.751, 3.684, 18.164], [4.316, 7.122, 16.424]]}, "run_times": ["melt and quench of 2 cells with the learned potential PET-MAD, 64 runs (162 atoms): 2,281 to 5,493 s each on 4 vCPUs (AMD EPYC, Intel Xeon).", "r²SCAN relaxation, 128 runs (162 atoms): 98 to 1,058 s each on 16 vCPUs (AMD EPYC, Intel Xeon).", "HSE06 single point, 4 runs (162 atoms): 398 to 1,083 s each on 16 vCPUs (AMD EPYC, Intel Xeon)."]}